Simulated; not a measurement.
{"formula": "Nb4MoS10", "space_group": "R3m", "property": "orbital make-up of the electronic states", "method": {"name": "r²SCAN+rVV10, with Löwdin's projections of the states", "program": "our DFT code", "known_error": "In our tests on 61 crystals, our DFT code and VASP agreed within 0.05 eV on a centre and 1 point on a share nine times in ten, but another choice of orbitals often changes a share by 10 to 60% of itself, and typically moves a centre by 0.1 eV, or by 0.3 for an early metal's d and 0.7 for a metal's p."}, "notes": ["Our DFT code projects the states on free atoms' orbitals, made orthogonal by Löwdin's method, and our own script averages over energy, so counts and shares are approximate.", "A shell's centre is the mean energy of the middle 80% of its filled states, over all its element's atoms, and its marks are the means around their 10% and 90% points. Its count includes its share of the bonds, so a formally empty shell has one too.", "Energies are from the Fermi level, and states are counted down to −17 eV. A shell may have gaps between its marks, so its centre is a mean and needn't be a level. Weight in a distant band can pull a mark far out, and the centre too.", "Densities of states are of both spins, and are converged to about 5%, except beside narrow peaks and in dips. Those at the Fermi level are averaged over about 0.1 eV, so beside a steep edge they take in its tail.", "The rest of the states lies in shells that aren't named, such as most elements' outer s, or in no orbital, as between the atoms. Most metals' empty p shells aren't projected on, so their neighbours' counts and shares take in part of that weight.", "The remaining notes are on the crystal's structure and ground state.", "r²SCAN+rVV10 can give a metal moments that are too large, or that the real one lacks, and can choose the wrong order."], "caution": "The crystal's structure or ground state is in some doubt; see the notes after the results.", "structure": {"cell": {"a": 3.31, "c": 91.705}, "sites": [["Nb", "3a", 0, 0, 0], ["Nb", "3a", 0, 0, 0.2009], ["Nb", "3a", 0, 0, 0.4003], ["Nb", "3a", 0, 0, 0.8006], ["Mo", "3a", 0, 0, 0.6004], ["S", "3a", 0, 0, 0.1168], ["S", "3a", 0, 0, 0.1511], ["S", "3a", 0, 0, 0.3162], ["S", "3a", 0, 0, 0.3504], ["S", "3a", 0, 0, 0.5172], ["S", "3a", 0, 0, 0.5514], ["S", "3a", 0, 0, 0.7165], ["S", "3a", 0, 0, 0.7507], ["S", "3a", 0, 0, 0.9172], ["S", "3a", 0, 0, 0.9502]], "relaxed_in": "r²SCAN+rVV10", "starting_structure": "a calculated one, made by putting other elements into a structure from the Materials Project or the Crystallography Open Database and relaxing it with the learned potential PET-OMat"}, "values": {"filled_shells": {"Nb 4d": {"electrons_per_atom": 4.0, "centre_eV": null, "lower_mark_eV": null, "upper_mark_eV": -0.7}, "Mo 4d": {"electrons_per_atom": 5.1, "centre_eV": -3.4, "lower_mark_eV": null, "upper_mark_eV": -1.0}, "S 3p": {"electrons_per_atom": 4.4, "centre_eV": -3.29, "lower_mark_eV": -5.4, "upper_mark_eV": -1.4}}, "states_at_the_fermi_level_per_eV_per_atom": 0.44, "mean_states_per_eV_per_atom_in_ranges_from_the_fermi_level": {"−1.5 to 0 eV": 0.41, "−0.3 to 0 eV": 0.2, "0 to 0.3 eV": 0.5, "0 to 1.5 eV": 0.22}, "shares_at_the_fermi_level_percent": {"Nb 4d": 73, "S 3p": 20, "Mo 4d": 2, "the rest": 6}, "states_at_the_fermi_level_per_eV_per_atom_of_its_element": {"Nb 4d": 1.21, "Mo 4d": 0.11, "S 3p": 0.13}}, "ground_state": {"method": "r²SCAN+rVV10", "program": "our DFT code", "energy_above_hull_meV_per_atom": 15, "magnetic_order": "ferromagnetic", "kind_of_order_is_decided_in_this_method": false}, "notes_on_the_results": {"notes": ["Part of Nb 4d lies far down, among the s bands, which pull its lower mark down to −9.4 eV, and can pull its centre too, which comes out at −3.38 eV, so neither is given as a value.", "Part of Mo 4d lies far down, among the s bands, which pull its lower mark down to −8.3 eV, so that isn't given as a value.", "Within 1.5 eV of the Fermi level the density of states, per eV and atom and averaged over about 0.1 eV, is highest (0.77) at the lower end of that range. Within 1.5 eV of the Fermi level it is lowest (0.071) at +1.05 eV.", "The remaining notes are on the crystal's structure and ground state.", "The crystal's relaxation moved far from the starting structure.", "The magnetic order is undecided, since the lowest states are too close to rank with confidence."]}, "run_times": {"this_property": ["Our DFT code, r²SCAN+rVV10 single point with density of states (15 atoms, 12×12×12 k-mesh, 23×23×23 k-mesh for the density of states, spin-polarised): 14 min on 16 vCPUs (AMD EPYC)."]}}